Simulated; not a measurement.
{"formula": "LaUZn2Sb2O2", "space_group": "P4mm", "property": "magnetic ordering temperature, exchange couplings and magnons", "method": {"name": "r²SCAN fit to collinear orders' energies, with a classical Monte Carlo", "program": "The DFT code and UppASD 6.0.2", "known_error": "Our tests had too few crystals with such spins to give its error."}, "notes": ["These values belong to the calculated collinear order, which may well not be the real one, and another order would have others.", "The couplings are from the energies of collinear orders, with the relaxed crystal held. 14 runs were made, in cells of up to 32 atoms. The k-meshes have 60 to 147 points. The order's distortion, which is averaged out of the structure, is left out of these runs too. It lowers the calculated order, so the model can understate that order's stability and its ordering temperature.", "The Curie–Weiss temperature is much rougher than an ordering temperature, and can have the wrong sign where couplings compete.", "With the same couplings, quantum spins S would have mean-field and Curie–Weiss temperatures (S + 1)/S times as large as these classical ones.", "The remaining notes are on the crystal's structure and ground state.", "A partly filled 5f shell has several states in r²SCAN, and a calculation can end in one that is up to 0.1 eV per atom above the lowest, with another gap and another ranking of the magnetic orders. In our tests, r²SCAN's volumes for metals with moments on uranium ran from 4% too small to 7% too large.", "r²SCAN puts the filled 5f levels of uranium too high and the empty ones too low, so the real gap may be much wider than r²SCAN's.", "r²SCAN can choose the wrong magnetic order, or give one to a crystal that really has none."], "caution": "Some of these results are doubtful; see the notes after them.", "values": {"neel_temperature_K": null}, "structure": {"cell": {"a": 4.169, "c": 9.593}, "sites": [["La", "1a", 0, 0, 0], ["U", "1b", 0.5, 0.5, 0.2469], ["Zn", "2c", 0.5, 0, 0.6217], ["Sb", "1a", 0, 0, 0.4419], ["Sb", "1b", 0.5, 0.5, 0.8041], ["O", "2c", 0.5, 0, 0.1292]], "relaxed_in": "r²SCAN", "starting_structure": "a calculated one from the Open Quantum Materials Database"}, "ground_state": {"method": "r²SCAN", "program": "dft", "energy_above_hull_meV_per_atom": 56, "magnetic_order": "antiferromagnetic", "kind_of_order_is_decided_in_this_method": false}, "notes_on_the_results": {"notes": ["The fit is too poor for any of the figures below to be given as a value. Such a misfit comes from couplings of more than two spins, from orbitals that are filled differently in different orders, or from longer couplings than could be fitted.", "They are fitted to E = −Σ J e·e over pairs of unit vectors, so a positive J favours parallel spins. There are 4 couplings, out to 9.6 Å, which take in those of longer bonds. Of the couplings, 2 are too small to tell from none, and taken as none. The fit misses the energies by 59 meV per spin, where those energies span 340 meV per spin. The spins are U 3.0 μB, by the orders' net moments. In this method it is a metal, whose couplings can reach much further than these cells show, so the fit is rougher than an insulator's. Spin–orbit coupling is left out, and the functional describes the f moments of U badly, so what follows may be far from the truth.", "The chief couplings in meV, each with the first atom's number of such neighbours and how their spins lie: U–U +63.8 (4 at 5.90 Å, half opposed), −43.2 (4 at 8.34 Å, half opposed).", "All of one atom's couplings add up to: U 0.00 meV. In such a sum each counts as positive where it favours this order. In the model, parallel spins lie 41 meV per spin below this order, with the structure held.", "Cooled in UppASD, the model ends in a spiral or canted state, 86 meV per spin below this order. In that state the U–U pairs at 5.90 Å that are opposed in this order have a mean cosine of 0.00, and the U–U pairs at 8.34 Å that are parallel in this order have a mean cosine of −1.00. The gain is under twice what the fit misses its own energies by, so it doesn't show which state is really lower.", "In a classical Monte Carlo (UppASD) the cooled state orders at 243 K, against 645 K in mean field. That state isn't the collinear order that was calculated. In one direction its order has next to no stiffness, since its layers or chains are hardly coupled or since couplings cancel, and a lone layer or chain of such spins never quite orders. So the Monte Carlo's figure is only an estimate: the temperature at which the order spreads across the finite sample that was simulated, or across one of its layers. Whether and where the real crystal orders would depend on its anisotropy and on quantum fluctuations, which are left out. The Curie–Weiss temperature is +319 K.", "The remaining notes are on the crystal's structure and ground state.", "The ground state's moments on uranium are the spins alone, without the orbital moments that spin–orbit coupling brings. The real moments on uranium, and their order, may be quite different, and in many such metals they vanish.", "The magnetic order is undecided, since the lowest states are too close to rank with confidence.", "In its magnetic order, a distortion shifts atoms by up to 0.03 Å, which is averaged out in the structure that is given."]}, "run_times": {"this_property": ["r²SCAN single point, 10 runs (spin-polarised): from 24 s (16 atoms, 126 k-points) to 4.2 min (32 atoms, 60 k-points) on 16 vCPUs, summing to 18 min.", "r²SCAN single point, 4 runs (16 atoms, 128 k-points, spin-polarised): 1.9 to 6.6 min each on 4 vCPUs (Intel Xeon), summing to 15 min.", "UppASD, classical Heisenberg Monte Carlo temperature scan with the model's ground state (4 spins and 16 couplings per cell, supercells of some thousands of spins): 45 s on 16 vCPUs (Intel Xeon).", "Together these used 6.1 vCPU-hours."]}}